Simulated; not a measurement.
{"formula": "TiO2", "space_group": "Pbcn", "property": "Seebeck coefficient against doping and temperature", "of": {"carriers": "holes"}, "method": {"name": "Boltzmann equation at a constant relaxation time, on HSE06's bands with spin–orbit coupling, as our own script fitted them to its levels and r²SCAN's", "program": "The DFT code and BoltzTraP2 26.3.1"}, "notes": ["BoltzTraP2 interpolated the bands from 391 k-points that symmetry leaves distinct, and misses further points near the edges by about 2 meV.", "Each mass is that of one parabolic band with as many holes and the same conductivity or Seebeck coefficient.", "The values without an axis are for grains of all orientations side by side.", "While one sign of carrier conducts, the coefficient depends on how the relaxation time changes with energy, and not on its length. The second set of values has scattering in proportion to the density of states, which in doped crystals missed measurements by more, nearly always falling short, and sometimes had the wrong sign.", "Doping only moves the Fermi level in the static crystal's bands, which is crude at 10²¹ per cm³. Phonon drag and polarons are left out, and whether the crystal can be so doped or so heated isn't calculated.", "The remaining notes are on the crystal's structure and ground state.", "A real form can lie above another if it is made at high pressure or temperature. DFT can also misrank two forms, as r²SCAN puts rutile above anatase, and hcp Co above bcc.", "In a wide-gap oxide of Ti, V, Nb, Ta, Mo or W, the gap in r²SCAN is typically 0 to 15% below the measured edge of absorption, by our tests."], "caution": "Some of these results are doubtful; see the notes after them.", "structure": {"cell": {"a": 4.545, "b": 5.513, "c": 4.894}, "sites": [["Ti", "4c", 0, 0.1757, 0.25], ["O", "8d", 0.2289, 0.1182, 0.5808]], "relaxed_in": "r²SCAN", "starting_structure": "a measured one from the Crystallography Open Database"}, "values": {"net_doping_per_cm3": [1e+18, 1e+19, 1e+20, 1e+21], "seebeck_coefficient_microvolt_per_K": {"300 K": [611, 414, 230, 94], "600 K": [742, 544, 350, 180], "900 K": [821, 623, 426, 242]}, "seebeck_coefficient_with_scattering_by_density_of_states_microvolt_per_K": {"300 K": [520, 324, 144, 27], "600 K": [638, 441, 247, 82], "900 K": [714, 516, 320, 138]}, "seebeck_coefficient_by_axis_microvolt_per_K": {"a": {"300 K": [599, 402, 217, 88], "600 K": [731, 533, 339, 174], "900 K": [810, 612, 416, 232]}, "b": {"300 K": [637, 440, 253, 96], "600 K": [754, 556, 360, 183], "900 K": [833, 635, 438, 253]}, "c": {"300 K": [661, 464, 273, 111], "600 K": [775, 577, 381, 200], "900 K": [848, 649, 452, 263]}}, "conductivity_over_relaxation_time_1e18_per_ohm_m_s": {"300 K": [0.021, 0.21, 2.0, 15], "600 K": [0.015, 0.15, 1.5, 13], "900 K": [0.011, 0.11, 1.1, 10]}, "conductivity_over_relaxation_time_by_axis_1e18_per_ohm_m_s": {"a": {"300 K": [0.048, 0.48, 4.4, 30], "600 K": [0.031, 0.31, 3.0, 25], "900 K": [0.023, 0.23, 2.2, 20]}, "b": {"300 K": [0.0066, 0.066, 0.66, 6.1], "600 K": [0.0055, 0.055, 0.55, 4.9], "900 K": [0.0044, 0.044, 0.44, 4.1]}, "c": {"300 K": [0.0083, 0.084, 0.87, 9.5], "600 K": [0.0084, 0.084, 0.84, 8.1], "900 K": [0.0074, 0.074, 0.73, 7.1]}}, "fermi_level_below_the_valence_band_top_eV": {"300 K": [-0.11, -0.05, 0.01, 0.11], "600 K": [-0.31, -0.19, -0.07, 0.08], "900 K": [-0.53, -0.35, -0.17, 0.02]}, "conductivity_mass_in_electron_masses": {"300 K": [1.3, 1.4, 1.4, 1.8], "600 K": [1.9, 1.9, 1.9, 2.2], "900 K": [2.5, 2.5, 2.5, 2.7]}, "seebeck_mass_in_electron_masses": {"300 K": [2.5, 2.5, 2.7, 3.3], "600 K": [3.4, 3.4, 3.5, 4.0], "900 K": [4.2, 4.2, 4.3, 4.5]}, "highest_power_factor_over_relaxation_time_1e10_W_per_m_K2_s": {"300 K": 14, "600 K": 41, "900 K": 61}, "doping_at_that_power_factor_per_cm3": {"300 K": 5e+20, "600 K": 1e+21, "900 K": 1e+21}, "seebeck_coefficient_at_that_power_factor_microvolt_per_K": {"300 K": 124, "600 K": 180, "900 K": 242}, "gap_of_these_bands_eV": 4.19}, "ground_state": {"method": "r²SCAN", "program": "dft", "energy_above_hull_meV_per_atom": 8, "magnetic_order": "none"}, "notes_on_the_results": {"notes": ["The bands are r²SCAN's, corrected by a fit to HSE06's own levels at 46 k-points. Near the edges the fit misses a point that is left out of it by about 6 meV, on average.", "The bands have a gap of 4.19 eV, against a gap of 3.05 eV in r²SCAN with spin–orbit coupling.", "Within 0.3 eV of their top, the valence bands have maxima at Γ (one valley), at Γ (one valley, 0.05 eV lower), at a point near k = (0.45, 0.11, 0) (2 valleys, 0.24 eV lower) and at a point near k = (0.5, 0.15, 0) (2 valleys, 0.25 eV lower). Here k is in the reciprocal axes of the conventional cell. Valleys with a barrier of under 15 meV between them count as one.", "The highest power factor is sought among the dopings of 10¹⁷ to 10²¹ per cm³ that give the coefficient the carriers' own sign, and leave the Fermi level within 0.5 eV of the gap. At 600 and 900 K it is still rising at one of those limits.", "The remaining notes are on the crystal's structure and ground state.", "The crystal lies 8 meV per atom above another structure of this formula, a measured one (COD 7206075) in space group I4_1/amd."], "on_the_method": {"known_error": "In our only tests with gaps over 1 eV in r²SCAN, on three oxides and TiCoSb, whose gaps reach 2.2 eV, it fell short of all 14 measured coefficients, typically by a third."}}, "run_times": {"this_property": ["r²SCAN+SOC single point with band energies, 7 runs (12 atoms, 72 k-points): from 9 s (bands at 12 k-points) to 20 s (bands at 123 k-points) on 16 vCPUs, summing to 96 s.", "Gaussian-process model of a hybrid's correction to the bands, 3 runs: 3 to 5 s each on 4 vCPUs, summing to 11 s.", "HSE06+SOC single point with band energies, 2 runs (12 atoms, 36 k-points, light settings): 64 s (bands at 15 k-points) and 94 s (bands at 19 k-points) on 16 vCPUs (AMD EPYC).", "BoltzTraP2, band interpolation and Boltzmann transport (12 atoms, 15 bands, 391 irreducible k-points): 10 s on 4 vCPUs (AMD EPYC).", "BoltzTraP2, band interpolation and search for valleys (12 atoms, 15 bands, 391 irreducible k-points): 5 s on 4 vCPUs (AMD EPYC).", "Together these used 69 vCPU-minutes."]}}